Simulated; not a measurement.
{"formula": "PrCo2Ge2", "space_group": "I4/mmm", "property": "Bader charges", "method": {"name": "r²SCAN, with Bader's analysis of the density", "program": "our DFT code", "known_error": "In our tests on ten compounds of lanthanides with 4f in the core, our DFT code's charge on the lanthanide was 0.03 to 0.08 e higher than VASP's, and no other element's differed by more."}, "notes": ["A Bader charge is not an oxidation state: in a salt it's usually smaller, and in an alloy it also counts how the atoms share the space.", "Our own script averages the atoms' charges, and gives any maximum of the density on a bond between two like atoms of a non-metal or metalloid to those atoms.", "Electrons between the atoms, as in an electride, count as an atom's unless the density has a maximum there.", "The remaining notes are on the crystal's structure and ground state.", "Pr is calculated as trivalent, with its 4f electrons held in the core, so their moment and levels are left out. Its PAW file is pslibrary's, regenerated with an added f projector that was set by agreement with VASP.", "r²SCAN can give a metal moments that are too large, or that the real one lacks, and can choose the wrong order."], "caution": "The crystal's structure or ground state is in some doubt; see the notes after the results.", "structure": {"cell": {"a": 4.106, "c": 10.023}, "sites": [["Pr", "2a", 0, 0, 0], ["Co", "4d", 0, 0.5, 0.25], ["Ge", "4e", 0, 0, 0.3644]], "relaxed_in": "r²SCAN", "starting_structure": "a calculated one from the Materials Project"}, "values": {"mean_charges_e": {"Pr": 1.56, "Co": -0.23, "Ge": -0.55}, "mean_basin_volumes_Å3": {"Pr": 19.6, "Co": 13.9, "Ge": 18.5}}, "ground_state": {"method": "r²SCAN", "program": "our DFT code", "energy_above_hull_meV_per_atom": 0, "magnetic_order_without_4f_moments": "antiferromagnetic"}, "notes_on_the_results": {"notes": ["The remaining notes are on the crystal's structure and ground state.", "In its magnetic order, a distortion strains the crystal by up to 1.2%, which is averaged out in the structure that is given."]}, "run_times": {"this_property": ["Our DFT code, r²SCAN single point with Bader charges (10 atoms, 576 k-points, spin-polarised): 50 s on 16 vCPUs (AMD EPYC)."]}}